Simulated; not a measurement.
{"formula": "HfS2", "space_group": "P-3m1", "property": "large polarons", "method": {"name": "r²SCAN+rVV10, by Fröhlich's model and Feynman's solution of it, from the band masses, the Born charges and the vibrations at Γ, with the response to a field in r²SCAN", "program": "dft", "known_error": "In our tests on six simple semiconductors and halides, the electrons' coupling lay within 20% of the value that follows from measurements in five (listed by Devreese, arXiv:cond-mat/0004497) and was half of it in CuCl (whose measured phonon we took from memory), and holes, edges of d or f bands and compounds of Pb, Bi or Po weren't tested."}, "notes": ["Spin–orbit coupling is left out. Where an edge is made of the levels of Hf, other than s levels, it can change that carrier's mass severalfold, and the other values change with the mass.", "Masses are in electron masses, at the polar phonons' energy from each band edge, and α is the Fröhlich coupling. The model leaves out short-range forces, which can trap a carrier whatever its α.", "Here k is in the reciprocal vectors of the cell that is given.", "The remaining notes are on the crystal's structure and ground state.", "The gap in r²SCAN+rVV10 is typically 20 to 30% too narrow, by our tests."], "caution": "Some of these results are doubtful; see the notes after them.", "values": {"electron_frohlich_coupling": 1.57, "electron_polaron_binding_meV": 56, "electron_polaron_mass_m_e": 0.94, "hole_frohlich_coupling": 1.85, "hole_polaron_binding_meV": 70, "hole_polaron_mass_m_e": 1.3, "mean_longitudinal_polar_phonon_meV": 36}, "structure": {"cell": {"a": 3.63, "c": 5.879}, "sites": [["Hf", "1a", 0, 0, 0], ["S", "2d", "1/3", "2/3", 0.2446]], "relaxed_in": "r²SCAN+rVV10", "starting_structure": "a calculated one from the Materials Project"}, "ground_state": {"method": "r²SCAN+rVV10", "program": "dft", "energy_above_hull_meV_per_atom": 0, "magnetic_order": "none"}, "notes_on_the_results": {"notes": ["ε∞ is 7.49 and ε₀ is 25.2, and 1/ε∞ − 1/ε₀, as a mean over directions, is 0.0884. The longitudinal polar modes that screen most lie between 29 and 40 meV.", "Electrons, at L: the conductivity mass is 0.63, and α uses ⟨√m⟩² = 0.82. Summed over the polar modes, α is 1.57, and with a mean phonon of 35 meV the length √(ħ/2mω) is 11.5 Å. The polaron is bound by 56.3 meV, and its mass is 0.94. With the band's anisotropy, the coupling adds to the polaron's mass, to first order, as α = 2.11 would in a round band. By direction and band, the masses run from about 0.27 to 3.0 or more, so one mass stands for them only roughly.", "Holes, at a point near k = (0.07, 0.02, 0): the conductivity mass is 0.78, and α uses ⟨√m⟩² = 1.2. Summed over the polar modes, α is 1.85, and with a mean phonon of 37 meV the length √(ħ/2mω) is 9.4 Å. The polaron is bound by 69.5 meV, and its mass is 1.3. With the band's anisotropy, the coupling adds to the polaron's mass, to first order, as α = 2.78 would in a round band. By direction and band, the masses run from about 0.31 to 4.9 or more, so one mass stands for them only roughly.", "Each band within 0.12 eV of an edge is calculated out to 0.4 Å⁻¹ from it, and interpolated smoothly between the calculated directions. The conductivity mass is from the carriers' mean squared speed in those bands, by Boltzmann's weights. Their kT is set to two fifths of the phonons' energy, so that a parabolic band's current would be carried at that energy.", "For the coupling and the range of masses, a band is taken as a parabola in each direction, which understates α and the polaron's mass where it flattens further out. Where it doesn't reach the phonons' energy, the parabola is fitted where it comes nearest to that, and is rough. In the coupling, a split-off band counts by its Boltzmann factor at 300 K, or is left out if it's over 0.04 eV away and flat in some direction. A polaron's mass is the conductivity mass times the factor that Feynman's whole solution gives for the ellipsoid that best fits its band.", "With so narrow a calculated gap, ε∞ and a light band's mass can be far off, and the polarons' values with them.", "The remaining notes are on the crystal's structure and ground state.", "Only estimates put some other structures of this formula higher, so one may still be lower. They rest on stored DFT results in the DFT code's r²SCAN, shifted by a fit to the scale of the DFT code's r²SCAN+rVV10. Only the shift depends on structures that a learned potential relaxed."]}, "run_times": {"this_property": ["r²SCAN+rVV10 finite-difference Γ-point phonons with their ground state (3 atoms, 288 k-points): 48 s on 4 vCPUs (Intel Xeon).", "r²SCAN DFPT permittivity and Born charges with their ground state (3 atoms, 288 k-points, 288-point k-mesh for the field's response in a reduced basis): 1.7 min on 4 vCPUs (AMD EPYC).", "r²SCAN+rVV10 single point with band energies, 6 runs (3 atoms, 196 k-points): from 3 s (bands at 12 k-points) to 10 s (bands at 393 k-points) on 4 vCPUs, summing to 29 s.", "Together these used 12 vCPU-minutes."]}}